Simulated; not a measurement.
{"formula": "LiBiMgBr6", "space_group": "P-31c", "property": "relaxed structure and formation energy", "method": {"name": "r²SCAN+rVV10", "program": "dft"}, "notes": ["A learned potential took the relaxation's first steps, and DFT finished it. No distortion of lower symmetry was looked for, except any that an order of spins or orbitals brings, so the crystal may be unstable against one.", "The values with spin–orbit coupling rest on a further run, with no atom moved. All the others leave it out. In our tests on four compounds of Pb, formation energies lay 0.12 eV per atom below measured enthalpies on average without the coupling, and 0.03 below with it.", "The hull is built from a list of measured and predicted phases of these elements, in the same method. Most of those were relaxed by a learned potential and then loosely by DFT, which in a few left the potential's cell as it was.", "Without spin–orbit coupling, which lowers free atoms of Tl, Pb, Bi and Po, the cohesive energy is too high.", "Our list of phases has no other structure of this formula, so none was compared.", "Without spin–orbit coupling, the gap in r²SCAN+rVV10 of a compound of Pb, Bi or Po can be far wider than the real one, as it is in PbTe and Bi₂Te₃.", "With spin–orbit coupling a gap in r²SCAN+rVV10 is usually too narrow, so it needn't be nearer the real one than the gap without."], "values": {"formation_energy_eV_per_atom": -1.295, "energy_above_hull_meV_per_atom": 24, "cohesive_energy_eV_per_atom": 2.95, "band_gap_eV": 3.7, "gap_is_direct": false, "least_direct_gap_eV": 3.78, "density_g_per_cm3": 4.69, "volume_Å3_per_atom": 28.31, "magnetic_order": "none", "formation_energy_with_spin_orbit_eV_per_atom": -1.25, "band_gap_with_spin_orbit_eV": 2.7, "least_direct_gap_with_spin_orbit_eV": 2.78, "dimensions_of_bonding": 3, "is_polar": false, "nearest_neighbours_Å": {"Mg–Br": 2.68, "Li–Br": 2.79, "Bi–Br": 2.86}, "neighbours": {"Li": "6 Br at 2.79 Å [LiBr₆ octahedron]", "Bi": "6 Br at 2.86 Å [BiBr₆ octahedron, angles 84 to 93°]", "Mg": "6 Br at 2.68 Å [MgBr₆ octahedron]", "Br": "1 Mg at 2.68 Å, 1 Li at 2.79 Å and 1 Bi at 2.86 Å"}, "shortest_distances_of_other_pairs_Å": {"Bi–Mg": 3.98}, "lowest_mixture_of_other_formulas": [{"formula": "BiBr3", "space_group": "C2/m", "share_of_atoms": 0.444, "formation_energy_eV_per_atom": -0.814, "structure_is_from": "the Materials Project"}, {"formula": "Li2MgBr4", "space_group": "Cmmm", "share_of_atoms": 0.389, "formation_energy_eV_per_atom": -1.727, "structure_is_from": "the Materials Project"}, {"formula": "MgBr2", "space_group": "P-3m1", "share_of_atoms": 0.167, "formation_energy_eV_per_atom": -1.71, "structure_is_from": "the Materials Project"}], "energy_above_that_mixture_meV_per_atom": 24}, "structure": {"cell": {"a": 6.893, "c": 12.383}, "sites": [["Li", "2b", 0, 0, 0], ["Bi", "2c", "1/3", "2/3", 0.25], ["Mg", "2d", "2/3", "1/3", 0.25], ["Br", "12i", 0.0219, 0.3494, 0.6234]], "relaxed_in": "r²SCAN+rVV10", "before_relaxation": {"source": "a calculated one from the Alexandria database", "space_group": "P-31c", "cell": {"a": 7.008, "c": 12.786}, "sites": [["Li", "2b", 0, 0, 0], ["Bi", "2c", "1/3", "2/3", 0.25], ["Mg", "2d", "2/3", "1/3", 0.25], ["Br", "12i", 0.0207, 0.3525, 0.6261]]}}, "notes_on_the_results": {"notes": ["Through its 6 Br, Li shares corners with 6 Bi and 6 Mg. Through its 6 Br, Bi shares edges with 3 Mg, and corners with 6 Li. Through its 6 Br, Mg shares edges with 3 Bi, and corners with 6 Li.", "The formation energy is relative to bcc Li, rhombohedral Bi, hcp Mg and solid Br₂.", "No moments survive from a start with parallel spins.", "The band gap is indirect, from a point near k = (0.27, −0.14, 0.17) to A. At their nearest, the two edges' k-points lie 0.30 Å⁻¹ apart. The least direct gap lies at Γ. Here k is in the reciprocal axes of the conventional cell."], "on_the_method": {"known_error": "On compounds with a large volume per atom in our tests, it missed measured formation enthalpies by 0.06 eV per atom and volumes by 1.7% on average. Its competing phases and elements may have used any of our builds. Put on one zero, their energies agreed within 0.13 meV per atom in nine of ten, but about one magnetic run in fifty ended in another state."}}, "run_times": {"relaxation_and_ground_state": ["The learned potential PET-MAD, first guess at the structure, which DFT may not use (18 atoms): 14 s on 4 vCPUs (AMD EPYC).", "r²SCAN+rVV10 single point, 3 runs (18 atoms): from 13 s (18 k-points) to 60 s (32 k-points, spin-polarised) on 4 vCPUs (Intel Xeon), summing to 1.7 min.", "r²SCAN+rVV10 relaxation (18 atoms, 32 k-points, 5 steps): 10 s on 16 vCPUs (Intel Xeon).", "r²SCAN+rVV10 single point with band energies, 3 runs (18 atoms, 32 k-points): from 7 s (bands at 12 k-points) to 15 s (bands at 25 k-points) on 16 vCPUs (Intel Xeon), summing to 33 s.", "r²SCAN+rVV10+SOC single point with band energies, 2 runs (18 atoms, 18 k-points): 16 s (with a search for the band edges over many further k-points) and 19 s (bands at 10 k-points) on 16 vCPUs (Intel Xeon).", "Together these used 29 vCPU-minutes."]}}